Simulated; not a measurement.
{"formula": "RuRh5Pt2", "space_group": "I4/mmm", "property": "plasma frequency and Fermi velocity", "method": {"name": "r²SCAN", "program": "The DFT code and BoltzTraP2 26.3.1", "known_error": "In our tests on 28 metals, its plasma frequencies missed the measured ones by 13% in the median and were mostly too high, most of all in the magnets Fe and FeSn, at 1.7 and 2.6 times the measured."}, "notes": ["BoltzTraP2 interpolated the bands from 3159 irreducible k-points. The sums over the Fermi surface are at 300 K, without spin–orbit coupling. The plasma frequency is Drude's, unscreened. All electrons are taken to have one mean free path λ, which isn't calculated. Correlations that make electrons heavier are left out."], "structure": {"cell": {"a": 3.823, "c": 15.414}, "sites": [["Ru", "2a", 0, 0, 0], ["Rh", "2b", 0, 0, 0.5], ["Rh", "8g", 0, 0.5, 0.1196], ["Pt", "4e", 0, 0, 0.2516]], "relaxed_in": "r²SCAN", "starting_structure": "a calculated one from the Alexandria database"}, "values": {"plasma_frequency_eV": 6.88, "rms_fermi_velocity_1e5_m_per_s": 4.77, "resistivity_times_mean_free_path_1e-16_ohm_m2": 5.34, "lowest_plasma_frequency_eV": 6.05, "highest_plasma_frequency_eV": 7.26, "resistivity_times_mean_free_path_along_best_axis_1e-16_ohm_m2": 4.81, "resistivity_times_mean_free_path_along_worst_axis_1e-16_ohm_m2": 6.85}, "ground_state": {"method": "r²SCAN", "program": "dft", "energy_above_hull_meV_per_atom": 8, "magnetic_order": "none"}, "notes_on_the_results": {"notes": ["The plasma frequency is 7.26 eV in the ab plane and 6.05 along c, with a root mean square of 6.88. On their own k-mesh, these sums have 1.12 states per eV and atom at the Fermi level.", "The resistivity times λ is 4.81 × 10⁻¹⁶ Ω m² in the ab plane and 6.85 along c, with a harmonic mean of 5.34."]}, "run_times": {"this_property": ["r²SCAN single point with band energies, 2 runs (8 atoms, 400 k-points): 18 s (bands at 72 k-points) and 25 s (bands at 161 k-points) on 4 vCPUs (AMD EPYC).", "r²SCAN single point with band energies, 11 runs (8 atoms, 400 k-points): from 10 s (bands at 533 k-points) to 15 s (bands at 790 k-points) on 16 vCPUs (AMD EPYC), summing to 2.4 min.", "BoltzTraP2, band interpolation and Boltzmann transport, 5 runs (8 atoms): from 6 s (13 bands, 72 irreducible k-points) to 1.8 min (14 bands, 3,159 irreducible k-points) on 4 vCPUs (AMD EPYC), summing to 2.5 min.", "Together these used 52 vCPU-minutes."]}}